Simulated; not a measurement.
{"formula": "BaAuSn2", "space_group": "Cmcm", "property": "electric field gradients and quadrupole couplings", "method": {"name": "r²SCAN", "program": "dft", "known_error": "These runs use's own PAW data, which differ from the ground state's."}, "notes": ["The gradients are for atoms at rest. Vzz is the tensor's principal value of largest size. A coupling is the size of eQVzz/h, for the isotope's tabulated quadrupole moment Q (Stone, IAEA, INDC(NDS)-0833, 2021).", "Spin–orbit coupling is left out, which can move the gradients at and beside Au and Sn. In our tests it moved some heavy elements' by next to nothing, and Bi's in Bi₂Se₃ by over half."], "caution": "Some of these results are doubtful; see the notes after them.", "values": {"sites": {"Ba": {"Vzz_1e21_V_per_m2": 6.19, "asymmetry": 0.47, "isotope": "137Ba", "quadrupole_coupling_size_MHz": 35.3, "highest_NQR_line_MHz": 18.3}, "Au": {"Vzz_1e21_V_per_m2": -7.85, "asymmetry": 0.81, "Vzz_axis": "along a", "isotope": "197Au", "quadrupole_coupling_size_MHz": 104, "highest_NQR_line_MHz": 57.4}, "Sn": {"Vzz_1e21_V_per_m2": 7.75, "asymmetry": 0.1}}}, "structure": {"cell": {"a": 4.514, "b": 13.249, "c": 7.777}, "sites": [["Ba", "4c", 0, 0.0621, 0.25], ["Au", "4c", 0, 0.7881, 0.25], ["Sn", "8f", 0, 0.3427, 0.0511]], "relaxed_in": "r²SCAN", "starting_structure": "a calculated one from the Alexandria database"}, "ground_state": {"method": "r²SCAN", "program": "dft", "energy_above_hull_meV_per_atom": 85, "magnetic_order": "none"}, "notes_on_the_results": {"notes": ["By Löwdin's projections in the DFT code, Au's d orbitals hold 9.60 electrons, and dxy + dx²−y² − (dxz + dyz)/2 − dz² is +0.04, with z along the axis of Vzz. These counts move charge from anions to cations, so they compare only between sites with like neighbours, and to about 0.03 electron. A positive imbalance makes Vzz more positive, but uneven p orbitals, which aren't counted, often outweigh it.", "The gradient at Au is less sure than the known error says. Those of linear gold(I) were 11 to 38% too small, and those of square-planar gold(III) up to 1.9 mm/s off, most of all where the measured one is near zero.", "At Ba and Sn, a coarser mesh of k-points may change the gradient by up to a quarter, or by 0.04 × 10²¹ V/m² where it is small.", "Where the asymmetry is near 1, Vzz's sign and axis say little.", "The remaining notes are on the crystal's structure and ground state.", "The crystal lies 85 meV per atom above another structure of this formula, one built by analogy with a form of BaCuSn₂, in space group Cmcm too but with its atoms arranged differently."]}, "run_times": {"this_property": ["r²SCAN single point with electric field gradients (8 atoms, 1,800 k-points): 99 s on 4 vCPUs (Intel Xeon).", "r²SCAN single point with electric field gradients on a coarser k-mesh as a check (8 atoms, 864 k-points): 98 s on 4 vCPUs (Intel Xeon).", "r²SCAN single point (8 atoms, 384 k-points): 56 s on 4 vCPUs (Intel Xeon).", "Together these used 17 vCPU-minutes."]}}